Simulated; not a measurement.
{"formula": "La2HTe2F", "space_group": "P-6m2", "property": "refractive index and optical absorption", "method": {"name": "r²SCAN by independent particles, moved to HSE06's gap, without excitons, local fields, phonons or spin–orbit coupling", "program": "dft", "known_error": "In our tests on 54 crystals with direct gaps over 1.2 eV, it missed the refractive index measured below the gap by 3% on average, while Abbe numbers were about a quarter too high, and absorption near the edge was often only half the measured."}, "notes": ["If p, d or f levels of Te form a band edge, spin–orbit coupling mixes them, which can shrink the spread between polarisations. r²SCAN misplaces the f levels of La, so the transitions from or to them are unreliable.", "The onsets share the error of HSE06's gap. In our tests on 150 semiconductors to which it gave 1 to 4 eV, HSE06 missed the measured gap by 0.3 eV on average, and was up to about 1 eV too narrow in ionic ones.", "The remaining notes are on the crystal's structure and ground state.", "The gap in r²SCAN is typically 20 to 30% too narrow, by our tests.", "With spin–orbit coupling a gap in r²SCAN is usually too narrow, so it needn't be nearer the real one than the gap without."], "caution": "Some of these results are doubtful; see the notes after them.", "values": {"refractive_index_at_long_wavelengths": 2.71, "electronic_permittivity": 7.32, "refractive_index_at_589_nm": 2.98, "refractive_index_at_589_nm_by_polarisation": {"across c": 2.94, "along c": 3.07}, "birefringence_at_long_wavelengths": 0.121, "birefringence_at_589_nm": 0.125, "abbe_number": null, "onset_of_direct_absorption_at_1_per_μm_eV": 2.45, "onset_above_band_gap_eV": 0.2, "onset_of_direct_absorption_at_10_per_μm_eV": 3.08, "direct_absorption_at_589_nm_per_μm": 0, "efficiency_of_an_ideal_solar_cell_0.5_μm_thick_by_direct_absorption_percent": 11.8}, "structure": {"cell": {"a": 4.285, "c": 8.952}, "sites": [["La", "1a", 0, 0, 0], ["La", "1d", "1/3", "2/3", 0.5], ["H", "1b", 0, 0, 0.5], ["Te", "2i", "2/3", "1/3", 0.2549], ["F", "1c", "1/3", "2/3", 0]], "relaxed_in": "r²SCAN", "starting_structure": "a calculated one from the Open Quantum Materials Database"}, "ground_state": {"method": "r²SCAN", "program": "dft", "energy_above_hull_meV_per_atom": 11, "magnetic_order": "none"}, "notes_on_the_results": {"notes": ["Every transition is moved up by 0.45 eV, which makes the least direct gap 2.45 eV, as in HSE06. The band gap in HSE06 is 2.25 eV, and without phonons nothing is absorbed between the two.", "The transition across r²SCAN's least direct gap, at Γ, is allowed: its Kane energy 2|p|²/m is 3.27 eV, as a mean over polarisations (4.9 across c and 0.00 along c). That is summed over the 2 transitions within about 0.03 eV of the lowest.", "Some polarisation reaches 1 per μm at 2.45 eV, and at 2.62 eV all of them do, a spread of 0.17 eV. By axis, it is first reached at 2.45 eV across c and 2.62 eV along c.", "Up to 9 eV, the mean ε₂, smoothed by 0.1 eV, has peaks of 14 at 4.7 eV and 10 at 6.0 eV.", "The mean index rises by 0.3222 from 656 to 486 nm, for an Abbe number of 6.2, which doesn't count, since the crystal absorbs at or near those wavelengths.", "Sunlight (AM1.5G) offers 9.8 mA/cm² above the band gap of 2.25 eV, of which a film 500 nm thick on a mirror, with no reflection at its front, absorbs 6.6 by direct transitions. With only the radiative loss of a perfect absorber with that gap, a film's efficiency would be 11.8%.", "Spin–orbit coupling, which is left out, narrows the least direct gap by 0.24 eV, and may move the onsets by as much."]}, "run_times": {"this_property": ["HSE06 single point with band energies (6 atoms, 81 k-points, bands at 3 k-points): 20 s on 16 vCPUs (Intel Xeon).", "r²SCAN single point with independent-particle optics (6 atoms, 196 k-points, 82 bands, k·p interpolation between the k-points): 41 s on 4 vCPUs (Intel Xeon).", "r²SCAN single point with independent-particle optics (6 atoms, 196 k-points, 1 k-point for the optics, 35 empty bands): 15 s on 4 vCPUs (Intel Xeon).", "Together these used 9.1 vCPU-minutes."]}}